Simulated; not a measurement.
{"formula": "SrMgSi2", "space_group": "Pnma", "property": "Bader charges", "method": {"name": "r²SCAN, with Bader's analysis of the density", "program": "our DFT code", "known_error": "In our tests on over 100 crystals, our DFT code's and VASP's mean charges of an element differed by 0.01 e in the median, and by about 0.3 e at most, in perchlorates, where our DFT code's match a calculation with all the electrons."}, "notes": ["Sites are numbered by element in the order of the structure's list, and are given only where an element's atoms differ by 0.05 e or more.", "A Bader charge is not an oxidation state: in a salt it's usually smaller, and in an alloy it also counts how the atoms share the space.", "Our own script averages the atoms' charges, and gives any maximum of the density on a bond between two like atoms of a non-metal or metalloid to those atoms.", "Electrons between the atoms, as in an electride, count as an atom's unless the density has a maximum there.", "The remaining notes are on the crystal's structure and ground state.", "A crystal with this formula and space group has been made, but this one began from another, predicted structure, and needn't have the same arrangement of atoms."], "caution": "The crystal's structure or ground state is in some doubt; see the notes after the results.", "values": {"mean_charges_e": {"Sr": 1.31, "Mg": 1.52, "Si": -1.42}, "charges_of_unlike_sites_e": {"Si1": -1.3, "Si2": -1.54}, "mean_basin_volumes_Å3": {"Sr": 19.8, "Mg": 7.4, "Si": 31.8}}, "structure": {"cell": {"a": 8.245, "b": 3.925, "c": 11.223}, "sites": [["Sr", "4c", 0.1233, 0.25, 0.1307], ["Mg", "4c", 0.0152, 0.25, 0.6196], ["Si", "4c", 0.1813, 0.25, 0.8277], ["Si", "4c", 0.2141, 0.25, 0.4269]], "relaxed_in": "r²SCAN", "starting_structure": "a calculated one from the Alexandria database"}, "ground_state": {"method": "r²SCAN", "program": "our DFT code", "energy_above_hull_meV_per_atom": 33, "magnetic_order": "none"}, "notes_on_the_results": {"notes": ["The remaining notes are on the crystal's structure and ground state.", "The crystal lies 33 meV per atom above another structure of this formula, one from the Materials Project in space group Pnma too but with its atoms arranged differently."]}, "run_times": {"this_property": ["Our DFT code, r²SCAN single point with Bader charges (16 atoms, 264 k-points): 13 s on 16 vCPUs (AMD EPYC)."]}}